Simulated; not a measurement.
{"formula": "Na2CePuS4", "space_group": "P2/m", "property": "Bader charges", "method": {"name": "r²SCAN, with Bader's analysis of the density", "program": "our DFT code", "known_error": "In our tests on over 100 crystals, our DFT code's and VASP's mean charges of an element differed by 0.01 e in the median, and by about 0.3 e at most, in perchlorates, where our DFT code's match a calculation with all the electrons."}, "notes": ["A Bader charge is not an oxidation state: in a salt it's usually smaller, and in an alloy it also counts how the atoms share the space.", "Our own script averages the atoms' charges, and gives any maximum of the density on a bond between two like atoms of a non-metal or metalloid to those atoms.", "The values leave out spin–orbit coupling.", "The remaining notes are on the crystal's structure and ground state.", "r²SCAN leaves the 4f electron of trivalent Ce at the Fermi level, which can make an insulator a metal. A partly filled 4f shell has several states in r²SCAN, and a calculation can end in one that is up to 0.1 eV per atom above the lowest.", "A partly filled 5f shell has several states in r²SCAN, and a calculation can end in one that is up to 0.1 eV per atom above the lowest, with another gap and another ranking of the magnetic orders.", "r²SCAN puts the filled 5f levels of plutonium too high and the empty ones too low, so the real gap may be much wider than r²SCAN's.", "r²SCAN can choose the wrong magnetic order, or give one to a crystal that really has none."], "caution": "The crystal's structure or ground state is in some doubt; see the notes after the results.", "values": {"mean_charges_e": {"Na": 0.87, "Ce": 1.87, "Pu": 1.83, "S": -1.36}, "mean_basin_volumes_Å3": {"Na": 9.6, "Ce": 20.2, "Pu": 20.7, "S": 33.7}}, "structure": {"cell": {"a": 7.01, "b": 4.123, "c": 7.172, "beta": 109.87}, "sites": [["Na", "1a", 0, 0, 0], ["Na", "1f", 0, 0.5, 0.5], ["Ce", "1e", 0.5, 0.5, 0], ["Pu", "1g", 0.5, 0, 0.5], ["S", "2m", 0.2659, 0, 0.7519], ["S", "2n", 0.2685, 0.5, 0.2599]], "relaxed_in": "r²SCAN", "starting_structure": "a calculated one from the Alexandria database"}, "ground_state": {"method": "r²SCAN", "program": "our DFT code", "energy_above_hull_meV_per_atom": 1, "magnetic_order": "antiferromagnetic"}, "notes_on_the_results": {"notes": ["The remaining notes are on the crystal's structure and ground state.", "The ground state's moments on plutonium are the spins alone, without the orbital moments that spin–orbit coupling brings. The real moments on plutonium, and their order, may be quite different, or they may vanish."]}, "run_times": {"this_property": ["Our DFT code, r²SCAN single point with Bader charges (16 atoms, 120 k-points, spin-polarised): 2.8 min on 16 vCPUs (Intel Xeon)."]}}